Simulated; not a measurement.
{"title": "A matched pair for the selective deposition of Mo: MoCp₂H₂, with Hacac as the inhibitor, on W(110) and on Si₃N₄", "precursor": "MoCp₂H₂ [bis(cyclopentadienyl)dihydridomolybdenum]", "inhibitor": "Hacac [acetylacetone (enol)]", "co-reactant": "H₂ [hydrogen]", "series": ["Selective deposition: each precursor, after Hacac [acetylacetone (enol)], on two surfaces. The first is bare W(110), and the second is amorphous Si₃N₄ with 4.3 NH₂ and 4.3 NH per nm²", "Selective deposition: MoCp₂H₂ [bis(cyclopentadienyl)dihydridomolybdenum], after each inhibitor, on two surfaces. The first is bare W(110), and the second is amorphous Si₃N₄ with 4.3 NH₂ and 4.3 NH per nm²"], "method": "Plane-wave PAW DFT, on periodic slabs. Learned potentials quenched any glass and proposed the poses and paths, and r²SCAN+rVV10 refined the lowest, so it gives the structures, bond lengths and charges. The other functionals' energies are single points on those structures, with hybrids only where the slab has a gap. A lower pose or path may exist, and only a few sorts of first reaction were searched. On a layer those were up to three sorts at what is left of the surface, and one attack on the inhibitor.", "known_errors": "Such calculations failed our test of whether they predict a measured selectivity. A kinetic rule, which we fixed beforehand, turned their energies into a call of growth on one surface, on the other, or with no selectivity. It was right for 22 of 50 published cases (44%), where always saying “no selectivity” is right for 25. Of the 25 selective cases it got 6 and had 3 backwards, and it called 9 of the other 25 selective. Where all the functionals agreed it was right for 19 of 38. On 24 further cases it got 11, as does that same guess. This tests the slabs, the energies and that rule together, and says nothing of any one energy's accuracy. The simpler comparisons of rates that are given here weren't tested themselves, and neither they nor the methods' agreement should be read as a forecast of whether or where a film grows. Each surface is one small, ideal patch, which is taken to stay as it is. A rate is that of the most reactive site that was found, however scarce, so a face with few such sites can seem as reactive as one with many. Steps, grain boundaries, dirt, later reactions, the precursor's decomposition in the gas and the growth of nuclei are left out, so a ratio of first steps' rates isn't a film's selectivity. This method's transition states missed our check against measurements: r²SCAN+rVV10 put 18 of 19, mostly of small molecules on silicon and metals, lower against the gas than experiments do, and was off by 0.38 eV on average (76% of their mean size, or 3.7 decades in a rate at 250 °C), and rev-vdW-DF2 by 0.30 eV (59%). A second check judged r²SCAN+rVV10's mean errors by pass marks that we fixed beforehand. Its measurements are mostly of small molecules, and its desorptions mostly of weakly bound ones, near 200 K. The 55 free-energy barriers to desorption from metals were 22% off, mostly too high, which passes, but is no better than guessing one value for all (rev-vdW-DF2 was 30% off, mostly too low, and misses). Without Au and Ag r²SCAN+rVV10's error is 32%, which would miss. The 31 on bare oxides and graphite were 18% off, which passes (rev-vdW-DF2 was 29% off, and misses). The 20 prefactors of desorption were 1.5 decades off, mostly too high, which only just passes, but is no better than guessing one value for all. The 16 free-energy barriers to a first reaction on metals were 26% off, mostly too low, which misses (rev-vdW-DF2 was 26% off, mostly too low, and misses). The 14 free-energy barriers to a layer's decomposition on metals were 51% off, mostly too high, which misses, and is no better than guessing one value for all (rev-vdW-DF2 was 50% off, and misses). The worst was four times too high, in a perfect layer that left its fragments no free site, and 3 more layers gave no value. The 10 chances that a precursor reacts at a collision were 4.2 decades off, too high in 8, which misses, and is no better than guessing one value for all (rev-vdW-DF2 was 4.0 decades off, too high in 8, and misses). About half of those references are our estimates from the dose that saturates a face, whereas the calculation is for its best site. The 12 chances that H₂ or CH₄ reacts at a collision with a metal were 1.6 decades off, too high in 12, which passes (rev-vdW-DF2 was 1.0 decades off, too high in 10, and passes). The 43 full layers' densities were 27% off, which misses. On metals the outcome was right for 42 of 43 molecules that react on heating, and 18 of 27 that leave whole, which misses. Another 5 of its slowest cases hadn't ended. No rate was checked for a precursor of Mo, Ru or Hf, on a native oxide, or for any precursor on a layer. The Si₃N₄ slab isn't in its lowest form. The values here count from the slab as it was prepared, unless they say otherwise.", "definitions": "Energies are electronic ones, in eV, with no zero-point term. A binding energy, a top and a reaction energy count from the surface and the molecule apart, and are negative where they lie lower. A reaction's top is its highest saddle, or what stands in for one, and its products may lie higher still. Its barrier is that top above the whole molecule's bound state, as it's given. No barrier was searched between that state and the gas or a path's start, so the desorption barrier is taken as the binding's size. A reaction's values are those of the site where its path was followed, and its product may lie lower at another. A table of the fastest reaction's rates takes each method's own fastest at each temperature. But on a layer each reaction's way in from the gas was followed too, and gives the top where it's the harder step. A layer's loss counts from the intact layer, with any co-reactant apart. It's that of one of the better-held molecules, so a weaker one may go sooner, and the last ones later. A method that has no value for it is given r²SCAN+rVV10's in the fates. Those and the uptakes are a freshly dosed layer's, before any co-reactant. A star marks what is bound to the surface, and ·H a molecule or ligand that has taken up a hydrogen.", "rates": {"about": "Rates are by transition-state theory, from each named method's energies on r²SCAN+rVV10's structures, with a value for each temperature. The spread is the range of the methods' logarithms. rev-vdW-DF2 and optB88-vdW are close kin, so their agreement shows little. Gases are ideal, with their translation, rigid rotation, symmetry number and spin. Calculated vibrations are r²SCAN+rVV10's harmonic ones, of the whole molecule and of the surface's light atoms that it engages. A small imaginary one counts as real, and any under 50 cm⁻¹ is raised to that. Estimated vibrations come from a rule of ours, which turns a gas's rigid motions into soft vibrations and is fitted to calculated ones, so their prefactors are only typical ones. On 919 calculated states, most of them outside that fit, it misses the free energy's thermal part by 12% on average (about 13-fold in a rate at 280 °C), and by far more with bulky ligands, so it's shifted to match a like calculated state where there is one. For a bulky precursor that is bonded or reacting on an insulator's layer, that shift instead comes from fits of ours to how tightly its structure is held, made on about 4,000 calculated states. With each face left out in turn, they miss those states' thermal part by 5% on average (about threefold in a rate at 250 °C). They're less sure in the most crowded states, and at a top that is no saddle. On a conductor's layer the same fits are used, and are less sure, since they were made on insulators. They're corrected there by half of their mean miss on the clean face, for that precursor or else for others. Every site is taken to cover 0.2 nm², to match the calculated one, to ignore its neighbours and to trap each molecule that strikes it while it's empty. Desorption follows from that by detailed balance. “At once” marks a constant over kT/h, about 10¹³ s⁻¹, where this theory fails and no spread is given. A reaction's rate is how fast an unreacted site is converted for good, if that were its only reaction. A product can fall back until its by-product leaves, or until a further step uses it up, which is assumed to take a second. Only the time that a site spends unreacted is counted, so a rate can exceed that step's. A reaction with no barrier, whose product lies below the bound molecule, is taken straight from the gas, with no wait as that molecule, so its rate is an upper limit. A layer's group that leaves as a molecule counts as lost only once it's in the gas. An H atom that splits off an arriving molecule on a metal is assumed not to return. The rate includes the wait for a molecule, so it can't exceed the collisions, and methods that all reach that limit may still differ on the barrier. Tunnelling, other conformers and a weakly bound molecule's free gliding are left out, so the spread isn't the whole error. These are single steps on an ideal face, and not rates of growth.", "celsius": [150, 250, 350], "pressures_Pa": {"precursor": 10, "inhibitor": 100, "co-reactant": 100}}, "surfaces": {"W(110)": {"is": "bare W(110)", "work_function_eV": {"r²SCAN+rVV10": 4.99}}, "Si₃N₄": {"is": "amorphous Si₃N₄ with 4.3 NH₂ and 4.3 NH per nm²", "note": "This is one patch of 1.2 nm² of one glass, whose sites differ from each other and from other patches'. Its top has tetrahedra that share an edge, which may be unusually reactive.", "slab's_band_edges_from_the_vacuum_eV": {"r²SCAN+rVV10": {"highest_filled": -4.53, "lowest_empty": -0.76}, "HSE06-D3(BJ)": {"highest_filled": -5.15, "lowest_empty": -0.75}}}}, "precursor_on_the_clean_surfaces": {"W(110)": {"cell": "1.13 nm², 64 atoms before the gas, 3×3 k-points and 510 eV", "doubts": ["Some of these results are doubtful; see the notes after them."], "whole_molecule": {"held_by": "4 bonds between its Mo and the face's W, 8 bonds between its C and the face's W and 2 bonds between its H and the face's W", "shortest_distances_Å": {"its Mo to the face's W": 2.56, "its C to the face's W": 2.13, "its H to the face's W": 1.91}, "its_most_stretched_bond": "Mo–C, by 105%", "bader_charge_of_the_bound_molecule_e": -1.54, "binding_energy_eV": {"r²SCAN+rVV10": -5.46, "rev-vdW-DF2": -4.85, "optB88-vdW": -4.62, "spread": "0.84 eV (15%)"}, "vibrations": "calculated", "desorption": {"log10_prefactor_per_second_at_250_C": 18.5, "log10_rate_constant_per_second": {"r²SCAN+rVV10": [-47.4, -34.8, -26.3], "rev-vdW-DF2": [-40.1, -28.9, -21.3], "optB88-vdW": [-37.4, -26.7, -19.5], "spread": [10.0, 8.1, 6.8]}}}, "fastest_reaction_by_r²SCAN+rVV10_at_250_C": {"equation": "MoCp₂H₂ → MoH(C₅H₅)₂* + H*", "doubts": ["Some of these results are doubtful; see the notes after them."], "sort": "scission of its Mo–H bond", "lengths_at_its_top_Å": {"Mo–H, parting": 2.65}, "bader_charge_of_the_gas's_atoms_at_its_end_e": -1.84, "barrier_eV": {"r²SCAN+rVV10": 0.4, "rev-vdW-DF2": 0.38, "optB88-vdW": 0.36, "spread": "0.04 eV (10%)"}, "top_eV": {"r²SCAN+rVV10": -5.06, "rev-vdW-DF2": -4.47, "optB88-vdW": -4.26, "spread": "0.80 eV (16%)"}, "reaction_energy_eV": {"r²SCAN+rVV10": -5.64, "rev-vdW-DF2": -4.98, "optB88-vdW": -4.74, "spread": "0.90 eV (16%)"}, "vibrations": "calculated", "log10_prefactor_per_second_at_250_C": 13.7, "notes_on_the_results": {"doubts": ["By r²SCAN+rVV10 at 250 °C its H could return within a second, so its rate holds only if that H is carried off."]}}, "log10_rate_of_the_fastest_reaction_per_site_per_second": {"r²SCAN+rVV10": [4.2, 4.2, 4.1], "rev-vdW-DF2": [4.2, 4.2, 4.1], "optB88-vdW": [4.2, 4.2, 4.1], "spread": [0.0, 0.0, 0.0]}, "other_reactions": [{"equation": "MoCp₂H₂ → MoC₁₀H₁₀* + H* + H*, in which further bonds part too", "r²SCAN+rVV10": {"reaction_energy_eV": -4.5}, "notes_on_the_results": {"doubts": ["No barrier was found.", "Bonds other than its own changed too, and the energies include that."]}}], "notes_on_the_results": {"doubts": ["The bound molecule has a bond far longer than in the gas (Mo–C, by 105%), so it's only loosely called whole. Its binding, and the barriers that count from it, are those of a molecule that has already opened or partly come apart."]}}, "Si₃N₄": {"cell": "1.16 nm², 105 atoms before the gas, 1×1 k-points and 510 eV", "whole_molecule": {"held_by": "1 dihydrogen bond between its H and the face's H", "shortest_distances_Å": {"its H to the face's H": 1.98}, "bader_charge_of_the_bound_molecule_e": 0.03, "binding_energy_eV": {"r²SCAN+rVV10": -0.87, "rev-vdW-DF2": -0.76, "optB88-vdW": -0.96, "HSE06-D3(BJ)": -0.99, "ωB97M-V": -0.96, "spread": "0.23 eV (26%)"}, "vibrations": "calculated", "desorption": {"log10_prefactor_per_second_at_250_C": 17.2, "log10_rate_constant_per_second": {"r²SCAN+rVV10": [8.2, 9.9, 11.1], "rev-vdW-DF2": [9.5, 11.0, 11.9], "optB88-vdW": [7.1, 9.1, 10.4], "HSE06-D3(BJ)": [6.7, 8.7, 10.1], "ωB97M-V": [7.1, 9.1, 10.3], "spread": [2.8, 2.3, 1.8]}}}, "fastest_reaction_by_r²SCAN+rVV10_at_250_C": {"equation": "N–H* + MoCp₂H₂ → N–MoH₂(C₅H₅)* + CpH", "sort": "exchange of its C₅H₅ with the face's N–H", "lengths_at_its_top_Å": {"N–H, parting": 1.36, "H–C, forming": 1.33, "Mo–N, forming": 2.17}, "barrier_eV": {"r²SCAN+rVV10": 2.27, "rev-vdW-DF2": 2.12, "optB88-vdW": 2.08, "HSE06-D3(BJ)": 2.42, "ωB97M-V": 2.75, "spread": "0.67 eV (30%)"}, "top_eV": {"r²SCAN+rVV10": 1.4, "rev-vdW-DF2": 1.36, "optB88-vdW": 1.12, "HSE06-D3(BJ)": 1.42, "ωB97M-V": 1.79, "spread": "0.67 eV (48%)"}, "reaction_energy_with_the_by_product_in_the_gas_eV": {"r²SCAN+rVV10": 1.8, "rev-vdW-DF2": 1.73, "optB88-vdW": 1.5, "HSE06-D3(BJ)": 1.7, "ωB97M-V": 1.82, "spread": "0.32 eV (18%)"}, "the_same_with_the_product_settled_to_a_lower_form_which_the_rates_do_not_use_eV": {"r²SCAN+rVV10": 1.36, "rev-vdW-DF2": 1.35, "optB88-vdW": 1.15, "HSE06-D3(BJ)": 1.21, "ωB97M-V": 1.31, "spread": "0.21 eV (15%)"}, "desorption_barrier_of_the_by_product_eV": {"r²SCAN+rVV10": 1.24, "rev-vdW-DF2": 1.16, "optB88-vdW": 1.24, "HSE06-D3(BJ)": 1.14, "ωB97M-V": 1.03, "spread": "0.21 eV (17%)"}, "vibrations": "calculated", "log10_prefactor_per_second_at_250_C": 11.7}, "log10_rate_of_the_fastest_reaction_per_site_per_second": {"r²SCAN+rVV10": [-17.6, -14.6, -12.5], "rev-vdW-DF2": [-17.1, -14.1, -12.1], "optB88-vdW": [-14.3, -11.9, -10.2], "HSE06-D3(BJ)": [-17.9, -14.8, -12.6], "ωB97M-V": [-22.2, -18.3, -15.6], "spread": [7.9, 6.4, 5.4]}, "other_reactions": [{"equation": "N–H* + MoCp₂H₂ → N–MoH(C₅H₅)₂* + H₂", "r²SCAN+rVV10": {"reaction_energy_with_the_by_product_in_the_gas_eV": -0.03}}]}}, "inhibitor_on_the_clean_surfaces": {"W(110)": {"cell": "1.13 nm², 64 atoms before the gas, 3×3 k-points and 540 eV", "whole_molecule": {"held_by": "2 bonds between its O and the face's W and 6 bonds between its C and the face's W", "shortest_distances_Å": {"its O to the face's W": 2.01, "its C to the face's W": 2.2}, "its_most_stretched_bond": "C–O, by 11%", "bader_charge_of_the_bound_molecule_e": -1.36, "binding_energy_eV": {"r²SCAN+rVV10": -3.12, "rev-vdW-DF2": -2.61, "optB88-vdW": -2.42, "spread": "0.70 eV (22%)"}, "vibrations": "calculated", "desorption": {"log10_prefactor_per_second_at_250_C": 20.7, "log10_rate_constant_per_second": {"r²SCAN+rVV10": [-16.9, -9.7, -4.8], "rev-vdW-DF2": [-10.7, -4.7, -0.6], "optB88-vdW": [-8.5, -2.9, 0.9], "spread": [8.4, 6.8, 5.7]}}}, "fastest_reaction_by_r²SCAN+rVV10_at_250_C": {"equation": "Hacac → C₅H₇O₂* + H*, by C–H scission", "doubts": ["Some of these results are doubtful; see the notes after them."], "sort": "scission of one of its C–H bonds", "lengths_at_its_top_Å": {"C–H, parting": 1.46}, "bader_charge_of_the_gas's_atoms_at_its_end_e": -1.91, "barrier_eV": {"r²SCAN+rVV10": 0.19, "rev-vdW-DF2": 0.18, "optB88-vdW": 0.21, "spread": "0.03 eV (16%)"}, "vibrations": "calculated", "log10_prefactor_per_second_at_250_C": 13.2, "notes_on_the_results": {"doubts": ["Its reaction energy is that of a lower form of the product, to which no way was calculated."]}}, "log10_rate_of_the_fastest_reaction_per_site_per_second": {"r²SCAN+rVV10": [5.4, 5.4, 5.3], "rev-vdW-DF2": [5.4, 5.4, 5.3], "optB88-vdW": [5.4, 5.4, 5.3], "spread": [0.0, 0.0, 0.0]}, "other_reactions": [{"equation": "Hacac → acac* + H*, by O–H scission"}]}, "Si₃N₄": {"cell": "1.16 nm², 105 atoms before the gas, 1×1 k-points and 540 eV", "whole_molecule": {"held_by": "2 hydrogen bonds between its O and the face's H", "shortest_distances_Å": {"its O to the face's H": 2.11}, "bader_charge_of_the_bound_molecule_e": 0.0, "binding_energy_eV": {"r²SCAN+rVV10": -0.72, "rev-vdW-DF2": -0.67, "optB88-vdW": -0.85, "HSE06-D3(BJ)": -0.76, "ωB97M-V": -0.76, "spread": "0.18 eV (25%)"}, "vibrations": "calculated", "desorption": {"log10_prefactor_per_second_at_250_C": 17.4, "log10_rate_constant_per_second": {"r²SCAN+rVV10": [10.2, 11.6, 12.5], "rev-vdW-DF2": [10.8, 12.0, 12.9], "optB88-vdW": [8.6, 10.3, 11.4], "HSE06-D3(BJ)": [9.7, 11.2, 12.2], "ωB97M-V": [9.6, 11.1, 12.1], "spread": [2.2, 1.7, 1.5]}}}, "fastest_reaction_by_r²SCAN+rVV10_at_250_C": {"equation": "NH₂* + Hacac → acac* + NH₃ (one of its paths)", "doubts": ["Its top is the highest structure on the lowest way through all that DFT's search calculated, and may be no true saddle.", "Some of these results are doubtful; see the notes after them."], "sort": "condensation of its O–H with the face's N–H group", "lengths_at_its_top_Å": {"O–H, parting": 1.83, "H–N, forming": 1.02, "Si–O, forming": 1.73}, "barrier_eV": {"r²SCAN+rVV10": 1.0, "rev-vdW-DF2": 1.08, "optB88-vdW": 1.03, "HSE06-D3(BJ)": 1.06, "ωB97M-V": 0.92, "spread": "0.16 eV (16%)"}, "reaction_energy_with_the_by_product_in_the_gas_eV": {"r²SCAN+rVV10": -0.43, "rev-vdW-DF2": -0.37, "optB88-vdW": -0.56, "HSE06-D3(BJ)": -0.5, "ωB97M-V": -0.58, "spread": "0.21 eV (49%)"}, "vibrations": "calculated", "log10_prefactor_per_second_at_250_C": 11.9, "notes_on_the_results": {"doubts": ["An approximate top stands in for its transition state, so its rate is rough."]}}, "log10_rate_of_the_fastest_reaction_per_site_per_second": {"r²SCAN+rVV10": [-5.2, -4.3, -3.7], "rev-vdW-DF2": [-6.7, -5.5, -4.7], "optB88-vdW": [-4.1, -3.4, -2.9], "HSE06-D3(BJ)": [-5.5, -4.5, -3.8], "ωB97M-V": [-3.7, -3.1, -2.6], "spread": [3.0, 2.4, 2.1]}, "other_reactions": [{"equation": "Hacac → acac* + H*, by O–H scission, opening one of the face's Si–N bonds", "notes_on_the_results": {"doubts": ["At 250 °C its product mostly falls back."]}}, {"equation": "NH₂* + Hacac → acac* + NH₃ (one of its paths)", "r²SCAN+rVV10": {"reaction_energy_with_the_by_product_in_the_gas_eV": -0.04, "the_same_with_the_product_settled_to_a_lower_form_which_the_rates_do_not_use_eV": -0.2}}]}}, "inhibitor_layers": {"W(110)": {"form": "a layer of C₅H₇O₂ from Hacac, held by C–W and O–W bonds (Hacac → C₅H₇O₂* + ½ H₂)", "molecules_in_the_cell": 4, "molecules_per_nm2": 2.7, "height_Å": 4.1, "bonds_to_the_face": {"C–W": {"for_each_molecule": 4.0, "mean_Å": 2.34}, "O–W": {"for_each_molecule": 4.5, "mean_Å": 2.16}}, "share_of_the_face_hidden_from_above": 0.91, "widest_opening_from_above_Å": 1.3, "widest_opening_with_one_missing_Å": 5.1, "energy_of_adding_the_first_eV": {"r²SCAN+rVV10": -3.42, "rev-vdW-DF2": -3.03, "optB88-vdW": -3.04, "spread": "0.39 eV (11%)"}, "loss_by_H₂": {"equation": "C₅H₇O₂* + H₂ → Hacac + H*", "doubts": ["Some of these results are doubtful; see the notes after them."], "top_eV": {"r²SCAN+rVV10": 0.43, "rev-vdW-DF2": 0.52, "optB88-vdW": 0.63, "spread": "0.20 eV (47%)"}, "note": "In r²SCAN+rVV10 its top is crossed far faster than this, and the rate is set by the escape of what leaves.", "reaction_energy_with_the_by_product_adsorbed_eV": {"r²SCAN+rVV10": -0.29, "rev-vdW-DF2": -0.16, "optB88-vdW": -0.09, "spread": "0.20 eV (69%)"}, "reaction_energy_with_the_by_product_in_the_gas_eV": {"r²SCAN+rVV10": 2.28, "rev-vdW-DF2": 2.05, "optB88-vdW": 2.12, "spread": "0.23 eV (10%)"}, "vibrations": "calculated", "log10_rate_per_molecule_per_second": {"r²SCAN+rVV10": [-22.6, -14.3, -8.9], "rev-vdW-DF2": [-17.8, -10.5, -6.6], "optB88-vdW": [-17.8, -10.8, -7.1], "spread": [4.8, 3.8, 2.3]}, "notes_on_the_results": {"doubts": ["Its path passes through a minimum at -1.24 eV in r²SCAN+rVV10, and its rate includes the wait there, with another state's vibrations standing in for that minimum's.", "The layer is crowded, in that its weakest molecule gains 0.5 eV less than a lone one in r²SCAN+rVV10. Any one molecule's loss can relieve that, so a fast loss may only thin the layer."]}}}, "Si₃N₄": {"form": "a layer of C₅H₇O₂ from Hacac, held by O–Si bonds, in place of some of the face's NH₂ (Hacac + NH₂* → C₅H₇O₂* + NH₃)", "molecules_in_the_cell": 4, "molecules_per_nm2": 3.4, "height_Å": 4.0, "bonds_to_the_face": {"O–Si": {"for_each_molecule": 1.0, "mean_Å": 1.68}}, "hydrogen_bonds": {"the face's N–H to its O": {"for_each_molecule": 1.0, "mean_Å": 2.02}}, "share_of_the_face_hidden_from_above": 0.93, "widest_opening_from_above_Å": 1.2, "widest_opening_with_one_missing_Å": 3.9, "face's_protons_left_in_the_cell": {"N–H": 7}, "energy_of_adding_the_first_eV": {"r²SCAN+rVV10": -0.43, "rev-vdW-DF2": -0.37, "optB88-vdW": -0.56, "HSE06-D3(BJ)": -0.5, "ωB97M-V": -0.58, "spread": "0.21 eV (49%)"}, "notes_on_the_results": {"doubts": ["By r²SCAN+rVV10 this form wouldn't be taken up in 100 s at 100 Pa and then stay for a second, between 100 and 300 °C, so the layer may not form."]}}}, "precursor_on_a_full_layer": {"W(110)": {"cell": "1.48 nm², with 140 atoms in the slab and its layer, 2×2 k-points and a cutoff of 540 eV", "whole_molecule": {"held_by": "no bond or hydrogen bond, going by distances", "shortest_distances_Å": {"its H to an inhibitor's H": 2.06}, "height_of_its_Mo_above_the_undisturbed_layer's_highest_heavy_atom_Å": 3.5, "bader_charge_of_the_bound_molecule_e": 0.0, "binding_energy_eV": {"r²SCAN+rVV10": -0.58, "rev-vdW-DF2": -0.48, "optB88-vdW": -0.68, "spread": "0.20 eV (34%)"}, "vibrations": "estimated", "desorption": {"log10_prefactor_per_second_at_250_C": 17.0, "log10_rate_constant_per_second": {"r²SCAN+rVV10": [11.5, 12.6, "at once"], "rev-vdW-DF2": [12.7, "at once", "at once"], "optB88-vdW": [10.2, 11.6, 12.4], "spread": [2.5, null, null]}}}, "fastest_reaction_by_r²SCAN+rVV10_at_250_C": {"equation": "MoCp₂H₂ → C₁₀H₁₁Mo* + H*, by C–H scission", "doubts": ["Some of these results are doubtful; see the notes after them."], "sort": "scission of one of its C–H bonds", "lengths_at_its_top_Å": {"C–H, parting": 1.54}, "barrier_eV": {"r²SCAN+rVV10": 2.57, "rev-vdW-DF2": 2.7, "optB88-vdW": 2.87, "spread": "0.30 eV (12%)"}, "reaction_energy_eV": {"r²SCAN+rVV10": 1.29, "rev-vdW-DF2": 1.6, "optB88-vdW": 1.53, "spread": "0.31 eV (24%)"}, "vibrations": "estimated", "log10_prefactor_per_second_at_250_C": 11.1, "notes_on_the_results": {"doubts": ["By r²SCAN+rVV10 at 250 °C its H could return within a second, so its rate holds only if that H is carried off.", "The search moved inhibitors by up to 2.3 Å across the face, and the energies include that. No barrier to those moves was calculated, so the layer may block more than this shows."]}}, "log10_rate_of_the_fastest_reaction_per_site_per_second": {"r²SCAN+rVV10": [-24.3, -20.0, -17.1], "rev-vdW-DF2": [-27.0, -22.2, -19.0], "optB88-vdW": [-26.5, -21.9, -18.6], "spread": [2.7, 2.2, 1.9]}}, "Si₃N₄": "It isn't given here, since this layer isn't shown to stay at any of these temperatures, by any of the methods."}, "precursor_on_a_layer_with_one_molecule_missing": {"W(110)": {"cell": "1.48 nm², with 126 atoms in the slab and its layer, 2×2 k-points and a cutoff of 540 eV", "not_searched": ["No further reaction was searched, since in the learned potential the precursor reacts freely with the face itself."], "whole_molecule": {"held_by": "bonding of its Mo to the face's W, bonding of its C to the face's W and bonding of its H to the face's W", "shortest_distances_Å": {"its C to the face's W": 2.17, "its Mo to the face's W": 2.72}, "height_of_its_Mo_above_the_undisturbed_layer's_highest_heavy_atom_Å": -1.0, "bader_charge_of_the_bound_molecule_e": -1.54, "binding_energy_eV": {"r²SCAN+rVV10": -2.69, "rev-vdW-DF2": -2.08, "optB88-vdW": -1.89, "spread": "0.80 eV (30%)"}, "vibrations": "estimated", "desorption": {"log10_prefactor_per_second_at_250_C": 19.3, "log10_rate_constant_per_second": {"r²SCAN+rVV10": [-12.5, -6.4, -2.3], "rev-vdW-DF2": [-5.2, -0.5, 2.7], "optB88-vdW": [-3.0, 1.3, 4.2], "spread": [9.5, 7.7, 6.5]}}}, "fastest_reaction_by_r²SCAN+rVV10_at_250_C": {"equation": "MoCp₂H₂ → MoH(C₅H₅)₂* + H*", "doubts": ["Some of these results are doubtful; see the notes after them."], "sort": "scission of its Mo–H bond", "lengths_at_its_top_Å": {"Mo–H, parting": 2.22}, "barrier_eV": "Its top lies below the bound state that is given.", "top_eV": {"r²SCAN+rVV10": -2.86, "rev-vdW-DF2": -2.35, "optB88-vdW": -2.26, "spread": "0.60 eV (21%)"}, "reaction_energy_eV": {"r²SCAN+rVV10": -2.95, "rev-vdW-DF2": -2.43, "optB88-vdW": -2.34, "spread": "0.61 eV (21%)"}, "vibrations": "estimated", "notes_on_the_results": {"doubts": ["By r²SCAN+rVV10 at 250 °C its H could return within a second, so its rate holds only if that H is carried off.", "Its saddle wasn't followed down to the reactants and the products."]}}, "log10_rate_of_the_fastest_reaction_per_site_per_second": {"r²SCAN+rVV10": [4.2, 4.2, 4.1], "rev-vdW-DF2": [4.2, 4.2, 4.1], "optB88-vdW": [4.2, 4.2, 4.1], "spread": [0.0, 0.0, 0.0]}, "other_reactions": [{"equation": "MoCp₂H₂ → its products* (Mo–H parted)", "doubts": ["Some of these results are doubtful; see the notes after them."], "r²SCAN+rVV10": {"reaction_energy_eV": -2.89}, "notes_on_the_results": {"doubts": ["No barrier was found.", "That nothing hinders its way from the gas is the learned potential's finding alone."]}}]}, "Si₃N₄": "It isn't given here, since this layer isn't shown to stay at any of these temperatures, by any of the methods."}, "comparison": {"about": "These are calculated steps on ideal slabs, and no forecast of whether or where a film grows, even where the methods agree. A rule that we built on such steps called 22 of 50 published cases of selective deposition rightly (44%), where always saying “no selectivity” gets 25. What follows comes from the same states as the rates above. The precursor's uptake is how often an empty site gains it for at least a second. Where the bound molecule stays that long, every collision is assumed to count, less any that a calculated saddle before that state turns back. Otherwise it's the collisions times the chance of its likeliest reaction that leaves its central atom there. It has a range where a product can fall back or carry that atom off, or where the whole molecule, if it ignored its neighbours, would fill most sites but leaves within a second, as the further step that uses that state up takes a second or no time. Where r²SCAN+rVV10 has a by-product leave within that second, its calculated exit is the further step, and gives no range. By our own criterion the inhibitor stays where a lone molecule takes the layer's form within 100 s at 100 Pa, and then can't return to the gas within a second. A form that loses an H to a metal, or an acidic one to a bare metallic nitride's N or a metal's adsorbed O (whose hop to the metal is assumed), stays instead unless it's over 0.2 eV uphill in free energy, with that H adsorbed or gone as H₂ at 0.1 Pa, and always where we lack the H's energy. The layer is then taken to be complete, unless heat removes one of its molecules, or takes one over the top of a scission on a metal (other than a β hydrogen's), within a second, which may only thin it, and the precursor then has no rate. Nor has it where a form that wouldn't last crosses such a top, or loses one of two fragments other than H, sooner than it returns to the gas. Otherwise, where no form stays the surface is taken to be clean, though a few molecules may still break there, and where only another form does, whose layer wasn't calculated, the precursor has no rate. A layer is full by our own cut-off on what a further molecule gains, and a missing molecule's site is as it was before the inhibitor came. Further bonds, cross-links and reactions of a molecule's leftover ligands are left out, and only a few sorts of loss were searched. A form that has given off a by-product is assumed not to return, though on a hydroxylated oxide it might, by taking a neighbouring OH's proton.", "the_inhibitor's_fate": {"W(110)": {"note": "These leave out its decomposition, which has no calculated rate.", "r²SCAN+rVV10": ["stays unless it decomposes", "stays unless it decomposes", "stays unless it decomposes"], "rev-vdW-DF2": ["stays unless it decomposes", "stays unless it decomposes", "stays unless it decomposes"], "optB88-vdW": ["stays unless it decomposes", "stays unless it decomposes", "stays unless it decomposes"]}, "Si₃N₄": {"r²SCAN+rVV10": ["reacts too slowly to stay", "reacts too slowly to stay", "reacts too slowly to stay"], "rev-vdW-DF2": ["reacts too slowly to stay", "reacts too slowly to stay", "reacts too slowly to stay"], "optB88-vdW": ["reacts too slowly to stay", "reacts too slowly to stay", "reacts too slowly to stay"], "HSE06-D3(BJ)": ["reacts too slowly to stay", "reacts too slowly to stay", "reacts too slowly to stay"], "ωB97M-V": ["reacts too slowly to stay", "reacts too slowly to stay", "reacts too slowly to stay"]}}, "log10_of_the_precursor's_uptake_on_W(110)_over_that_on_Si₃N₄": {"without the inhibitor": {"r²SCAN+rVV10": [21.8, 18.7, 16.6], "rev-vdW-DF2": [21.3, 18.3, 16.2], "optB88-vdW": [18.5, 16.1, 14.3], "spread": [3.3, 2.6, 2.3]}}, "at_250_C": {"the inhibitor": "By r²SCAN+rVV10, on W(110) the inhibitor stays unless it decomposes, and on Si₃N₄ it reacts too slowly to stay. On W(110) the layer's form comes from scission of its O–H bond, but a lone molecule mostly reacts by scission of one of its C–H bonds, from which no way to that form was calculated. On W(110) no rate is given for the layer's loss by heat. On Si₃N₄ the inhibitor would react in about 10^4.3 s, so a longer dose or a slightly lower barrier would leave some of it. On Si₃N₄ the inhibitor's own barrier is rough, as its top is no saddle.", "without the inhibitor": "By r²SCAN+rVV10, on W(110) the precursor binds by 5.5 eV and stays, and is assumed to be taken up at every collision, which is an upper limit, as any barrier on its way in is left out. On W(110) its bound state already has a bond far longer than in the gas, and so is partly reacted. On Si₃N₄ the precursor is taken up by reacting (N–H* + MoCp₂H₂ → N–MoH₂(C₅H₅)* + CpH), at under 10^-10 s⁻¹. Its calculated uptake is at least tenfold faster on W(110) by all 3 methods."}}, "run_times": {"about": "Measured hours of all the calculations that this pair draws on, most of which other records share. A card is a GPU.", "programs": ["dft", "dft", "PET-MAD-S 1.6.0", "simple-dftd3 1.7"], "r²SCAN+rVV10": {"core_hours": 1294.69, "card_hours": 0.41}, "rev-vdW-DF2": {"core_hours": 112.48}, "optB88-vdW": {"core_hours": 120.08}, "HSE06-D3(BJ)": {"core_hours": 16.32, "card_hours": 0.1}, "ωB97M-V": {"core_hours": 64.2, "card_hours": 0.18}, "searches, and other runs": {"core_hours": 532.97, "card_hours": 0.29}}}